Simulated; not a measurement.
{"material": "amorphous SiO₂/largely crystalline HfO₂ with an oxide layer of 50% Ta and 50% Zr, at 10.9×10¹⁴ cations/cm²", "family": "thinner and thicker dipole layers between amorphous silica and largely crystalline hafnia", "design": {"dopant": "Ta", "codopant": "Zr", "share": 50, "cations": 12}, "added_cations_1e14_per_cm2": {"Ta": 5.44, "Zr": 5.44}, "method": "Learned potentials made this structure. NEP89 quenched the two films, and PET-MAD relaxed them, and then, with every mass set to 25 u, melted the middle of the stack at 5000 K, held it at 3200 K for 4.5 ps, cooled it to 1400 K in 9 ps and then to 100 K, and relaxed it. r²SCAN at 500 eV (PAW, Γ point, dipole correction) then relaxed it for up to 12 steps, towards 0.12 eV/Å. Atoms tagged 0 stayed where the potentials put them, and those tagged 2 moved as one body. The undoped stacks' and crystalline oxides' values were calculated beforehand in the DFT code, with the same PAW files. A threshold shift is the vacuum step of a blank, which is the same stack with a layer of HfO₂, less this stack's. The blank's layer has as many cations as this one. What HSE06 adds to the blank is taken from a blank with eight. No cell was tested for whether bonds still join the silica to the hafnia.", "check_against_measurements": "At this dose the method failed its check. With La, Al and Y, mean shifts from the blank were 0.37 V off, where predicting no shift gives 0.29, though the three came out in the measured order. From the stack with no layer, which wasn't the check's zero, they were 0.20 V off. The measured values were interpolated or scaled from other doses, and the other elements and quantities are unchecked at this one. Measured with Ta alone, in other stacks: about +0.1 V from a cap of unknown dose (Sato et al., VLSI Symposium 2008). No measured shift was compared for Zr.", "limits": "There is no silicon channel, gate metal or fixed charge, and the layer was put at the interface by hand. The potentials have no explicit long-range electrostatics. PET-MAD's energies favour large dipoles more than r²SCAN's do, so it probably exaggerates differences between layers. The slab's free faces can set its gap. The melt's height is fixed by an assumed volume for each oxide, which the added thickness mostly repeats.", "note": "This is one small glass. Its step scatters from glass to glass by 0.6 to 1.2 V, depending on the layer, so only the mean of many is a prediction. A state's shares are as the DFT code divides it among the atoms, and another division would give other shares.", "zero_of_the_shifts": "The blank only adds HfO₂ to HfO₂, which should shift nothing, yet its vacuum step lies 0.41 ± 0.05 V from that of the stack with no layer, for an unknown cause. So the zero of these shifts is unsure by about that much, and those from the blank were mostly more negative than the measured ones. This layer's mean shift is negative from the blank and positive from the stack with no layer, so the calculation doesn't show which way it moves a threshold.", "threshold_shift_of_all_cells_V": {"mean": -0.177, "standard_error": 0.065, "cells": 128, "mean_from_the_stack_with_no_layer": 0.232}, "r2SCAN": {"vacuum_step_hafnia_less_silica_eV": -2.389, "slab_gap_eV": 3.746, "highest_filled_state_shares": {"Si": 0.0, "O": 0.95, "Hf": 0.04, "Ta": 0.01, "Zr": 0.0}, "lowest_empty_state_shares": {"Si": 0.0, "O": 0.37, "Hf": 0.1, "Ta": 0.37, "Zr": 0.16}, "threshold_shift_V": 0.806, "largest_force_left_eV_per_angstrom": 0.057, "dopants": {"Ta": {"effective_coordination_number": 5.12, "oxygen_bond_angstrom": 1.933, "share_of_its_oxygens_on_Si": 0.21, "share_of_its_oxygens_on_Hf": 0.45}, "Zr": {"effective_coordination_number": 4.94, "oxygen_bond_angstrom": 2.07, "share_of_its_oxygens_on_Si": 0.34, "share_of_its_oxygens_on_Hf": 0.34}}, "Si_O_Si_bridges": 40, "oxygens_on_one_Si": 16, "O_O_bonds": 0}, "structure_from_the_learned_potentials": {"cell_angstrom": [10.5, 10.5, 31.0], "elements": "Si Si O O O O O Si O O Si O O O Si O O O Si O O Si Si O O O O Si O O O O Si O Si O Si O Si O O O O O Si O Si Si Si O O Si Si O O O O O O Si O O O O O Si O Si Si O Si O O O O Hf O Hf Hf Hf O O O O O O Hf Hf Hf O O O Hf Hf Hf O O O O O Hf O O O O Hf Hf O O Hf O Hf O O O Hf Hf O O O Hf Hf O O Hf O Hf Hf O Hf O Hf O O O O O O O O O O O O Ta Ta O O O O O O Ta Zr O O O O O O Zr O O O O O Zr O O O O Zr O O Zr O O Zr Ta Ta O O Ta", "tags": "000111010100000011001001000110110001111011011111100000000101101100010110222122122112112112122112112122221111222212121212121111222122111111112222111111111111111111111111111111111111111", "positions_angstrom": [[7.484, 8.54, 6.227], [7.099, 0.85, 6.216], [1.597, 6.34, 5.885], [2.237, 1.537, 12.985], [5.606, 4.62, 12.142], [3.404, 7.552, 14.949], [4.735, 9.194, 8.894], [2.21, 8.078, 14.02], [6.748, 2.186, 5.349], [0.651, 0.137, 11.313], [2.865, 2.581, 6.352], [6.34, 3.605, 7.46], [8.898, 7.745, 6.274], [1.711, 3.65, 5.915], [1.023, 4.974, 6.526], [5.766, 0.5, 7.116], [4.111, 6.465, 10.912], [0.619, 2.842, 11.671], [5.43, 6.338, 5.991], [4.28, 2.982, 5.712], [6.141, 1.696, 11.78], [6.027, 9.98, 8.366], [9.657, 0.68, 8.046], [6.045, 1.155, 16.23], [5.428, 6.012, 7.606], [2.886, 7.628, 7.842], [1.308, 4.886, 8.129], [4.902, 5.052, 10.75], [1.49, 6.312, 10.372], [9.919, 5.189, 6.335], [6.769, 0.165, 9.643], [8.903, 9.119, 11.789], [6.574, 5.019, 8.243], [10.076, 2.051, 8.84], [5.82, 3.424, 5.919], [2.609, 1.646, 10.36], [6.416, 1.663, 10.192], [8.539, 3.759, 12.705], [2.663, 7.184, 11.02], [6.456, 7.503, 5.561], [5.031, 1.914, 9.424], [9.847, 4.935, 9.92], [7.07, 8.876, 7.775], [2.309, 7.433, 12.574], [5.059, 4.147, 13.594], [6.213, 5.101, 9.799], [5.571, 0.117, 15.094], [2.518, 0.651, 14.336], [9.575, 10.345, 10.949], [3.097, 2.569, 7.952], [2.08, 8.963, 5.756], [1.762, 10.338, 6.586], [2.645, 7.499, 6.237], [8.332, 1.097, 7.236], [2.472, 10.2, 8.03], [7.482, 9.965, 5.415], [10.321, 6.966, 8.285], [2.66, 8.619, 10.263], [4.007, 6.961, 5.548], [0.509, 5.797, 9.22], [2.09, 9.665, 13.94], [2.395, 1.121, 5.831], [9.482, 10.144, 9.327], [3.774, 4.04, 10.151], [0.201, 0.15, 6.915], [9.241, 6.435, 7.164], [7.943, 5.784, 7.855], [1.506, 1.504, 11.509], [3.154, 8.936, 8.764], [5.958, 6.813, 16.728], [3.587, 2.578, 9.473], [5.884, 4.93, 5.263], [5.605, 4.14, 23.72], [5.607, 7.64, 23.714], [8.132, 0.647, 23.915], [10.488, 7.723, 21.66], [8.129, 7.645, 23.912], [4.348, 0.64, 25.298], [5.552, 0.598, 21.522], [9.598, 4.143, 25.31], [2.878, 7.637, 23.905], [0.282, 3.478, 17.51], [6.774, 5.954, 22.087], [0.358, 0.653, 23.716], [1.331, 0.344, 20.108], [6.537, 1.043, 19.874], [4.35, 4.138, 25.303], [8.008, 2.256, 19.857], [2.394, 4.164, 17.611], [5.638, 2.392, 25.678], [8.303, 2.47, 17.746], [0.354, 4.14, 23.727], [9.598, 7.643, 25.299], [0.244, 4.172, 21.55], [2.654, 2.123, 20.224], [3.199, 2.386, 25.732], [6.613, 9.342, 21.94], [9.226, 0.543, 19.815], [0.39, 9.395, 25.661], [1.273, 8.168, 19.938], [1.766, 9.391, 24.193], [0.356, 7.639, 23.716], [2.882, 0.643, 23.907], [3.199, 9.388, 25.719], [3.797, 7.852, 20.075], [10.398, 0.724, 21.63], [5.559, 4.102, 21.64], [6.739, 2.355, 22.083], [8.448, 5.898, 25.731], [9.602, 0.644, 25.301], [5.609, 0.65, 23.718], [1.762, 2.39, 24.206], [4.159, 9.332, 22.028], [5.638, 9.391, 25.665], [1.422, 2.319, 22.003], [7.014, 5.893, 24.203], [1.673, 3.617, 13.963], [8.13, 4.144, 23.924], [8.712, 6.794, 14.132], [3.2, 5.893, 25.729], [5.439, 7.65, 21.546], [7.017, 9.395, 24.202], [9.508, 5.866, 21.922], [1.578, 9.32, 22.152], [8.125, 5.998, 20.404], [3.829, 5.366, 18.551], [4.347, 7.638, 25.293], [1.762, 5.888, 24.206], [8.451, 9.394, 25.73], [2.641, 6.107, 20.143], [0.389, 5.895, 25.677], [7.014, 2.394, 24.208], [6.346, 6.97, 19.816], [9.596, 4.488, 19.808], [1.87, 4.097, 20.192], [2.875, 2.431, 18.303], [1.521, 6.052, 21.887], [2.383, 4.257, 15.704], [9.804, 7.975, 17.493], [1.16, 5.823, 18.403], [8.45, 2.393, 25.737], [5.638, 5.892, 25.67], [0.39, 2.39, 25.68], [2.879, 4.139, 23.921], [9.956, 5.148, 17.934], [7.025, 2.805, 16.283], [8.434, 1.658, 15.159], [8.842, 1.18, 11.615], [6.046, 2.965, 14.223], [4.25, 5.679, 21.353], [6.693, 0.02, 13.836], [9.412, 2.527, 21.446], [9.762, 7.65, 15.661], [10.118, 1.776, 16.312], [5.163, 5.403, 14.602], [3.873, 0.397, 20.142], [10.318, 3.288, 14.838], [0.912, 7.699, 14.9], [9.918, 5.691, 16.074], [8.122, 5.702, 18.242], [7.828, 8.746, 13.409], [6.809, 4.182, 20.021], [7.925, 4.274, 15.442], [8.891, 9.191, 15.033], [6.175, 7.677, 13.452], [5.849, 3.83, 17.298], [10.175, 9.449, 18.934], [5.511, 9.116, 15.624], [0.526, 5.171, 13.426], [10.428, 0.107, 17.374], [9.188, 7.677, 20.048], [9.43, 3.095, 10.413], [7.545, 2.758, 9.855], [9.592, 9.463, 21.922], [7.544, 1.935, 13.125], [1.533, 1.436, 15.355], [3.537, 3.771, 13.328], [5.922, 5.619, 18.246], [5.248, 7.251, 15.043], [9.289, 4.802, 14.124], [4.096, 0.64, 14.639], [4.268, 2.612, 21.297], [2.8, 9.4, 20.693]]}, "structure_after_r2SCAN": {"cell_angstrom": [10.5, 10.5, 31.0], "elements": "Si Si O O O O O Si O O Si O O O Si O O O Si O O Si Si O O O O Si O O O O Si O Si O Si O Si O O O O O Si O Si Si Si O O Si Si O O O O O O Si O O O O O Si O Si Si O Si O O O O Hf O Hf Hf Hf O O O O O O Hf Hf Hf O O O Hf Hf Hf O O O O O Hf O O O O Hf Hf O O Hf O Hf O O O Hf Hf O O O Hf Hf O O Hf O Hf Hf O Hf O Hf O O O O O O O O O O O O Ta Ta O O O O O O Ta Zr O O O O O O Zr O O O O O Zr O O O O Zr O O Zr O O Zr Ta Ta O O Ta", "tags": "000111010100000011001001000110110001111011011111100000000101101100010110222122122112112112122112112122221111222212121212121111222122111111112222111111111111111111111111111111111111111", "positions_angstrom": [[7.484, 8.54, 6.227], [7.099, 0.85, 6.216], [1.597, 6.34, 5.885], [2.237, 1.249, 12.911], [5.595, 4.463, 12.112], [3.388, 7.206, 14.936], [4.735, 9.194, 8.894], [2.232, 7.852, 14.034], [6.748, 2.186, 5.349], [0.666, -0.037, 11.215], [2.865, 2.581, 6.352], [6.34, 3.605, 7.46], [8.898, 7.745, 6.274], [1.711, 3.65, 5.915], [1.023, 4.974, 6.526], [5.766, 0.5, 7.116], [4.136, 6.406, 10.925], [0.661, 2.664, 11.659], [5.43, 6.338, 5.991], [4.28, 2.982, 5.712], [6.144, 1.565, 11.78], [6.027, 9.98, 8.366], [9.657, 0.68, 8.046], [6.119, 0.848, 16.126], [5.428, 6.012, 7.606], [2.886, 7.628, 7.842], [1.308, 4.886, 8.129], [4.891, 4.975, 10.745], [1.506, 6.291, 10.345], [9.919, 5.189, 6.335], [6.785, 0.147, 9.632], [8.926, 8.939, 11.67], [6.574, 5.019, 8.243], [10.076, 2.051, 8.84], [5.82, 3.424, 5.919], [2.641, 1.534, 10.313], [6.423, 1.63, 10.193], [8.555, 3.542, 12.613], [2.692, 7.138, 10.991], [6.456, 7.503, 5.561], [5.058, 1.931, 9.422], [9.864, 4.91, 9.946], [7.07, 8.876, 7.775], [2.316, 7.336, 12.544], [5.1, 3.878, 13.54], [6.197, 5.062, 9.795], [5.602, -0.144, 14.965], [2.588, 0.45, 14.29], [9.584, 10.197, 10.87], [3.097, 2.569, 7.952], [2.08, 8.963, 5.756], [1.762, 10.338, 6.586], [2.645, 7.499, 6.237], [8.332, 1.097, 7.236], [2.472, 10.2, 8.03], [7.482, 9.965, 5.415], [10.321, 6.966, 8.285], [2.699, 8.589, 10.273], [4.007, 6.961, 5.548], [0.502, 5.785, 9.214], [2.155, 9.438, 14.07], [2.395, 1.121, 5.831], [9.471, 10.08, 9.255], [3.728, 3.992, 10.166], [0.201, 0.15, 6.915], [9.241, 6.435, 7.164], [7.943, 5.784, 7.855], [1.527, 1.317, 11.436], [3.154, 8.936, 8.764], [6.052, 6.573, 16.624], [3.588, 2.535, 9.464], [5.884, 4.93, 5.263], [5.642, 3.818, 23.56], [5.644, 7.319, 23.553], [8.17, 0.325, 23.754], [10.527, 7.393, 21.497], [8.167, 7.323, 23.751], [4.386, 0.318, 25.137], [5.577, 0.277, 21.354], [9.635, 3.821, 25.149], [2.916, 7.315, 23.744], [0.3, 3.196, 17.36], [6.798, 5.629, 21.938], [0.395, 0.331, 23.556], [1.369, 0.047, 19.948], [6.569, 0.685, 19.718], [4.387, 3.816, 25.142], [8.015, 1.934, 19.744], [2.403, 3.867, 17.465], [5.676, 2.07, 25.517], [8.325, 2.171, 17.655], [0.391, 3.819, 23.566], [9.636, 7.322, 25.138], [0.287, 3.858, 21.386], [2.699, 1.806, 20.049], [3.236, 2.064, 25.572], [6.65, 9.013, 21.783], [9.261, 0.256, 19.674], [0.427, 9.073, 25.5], [1.301, 7.876, 19.776], [1.804, 9.069, 24.033], [0.394, 7.317, 23.555], [2.92, 0.322, 23.746], [3.237, 9.066, 25.558], [3.826, 7.532, 19.934], [10.448, 0.424, 21.471], [5.584, 3.783, 21.486], [6.782, 2.027, 21.912], [8.486, 5.577, 25.57], [9.639, 0.323, 25.14], [5.646, 0.329, 23.558], [1.8, 2.069, 24.046], [4.192, 9.02, 21.869], [5.675, 9.07, 25.504], [1.468, 2.004, 21.845], [7.052, 5.571, 24.042], [1.7, 3.37, 13.832], [8.167, 3.822, 23.763], [8.711, 6.517, 14.008], [3.237, 5.572, 25.568], [5.472, 7.335, 21.388], [7.054, 9.073, 24.041], [9.537, 5.538, 21.796], [1.628, 9.008, 21.994], [8.159, 5.669, 20.27], [3.841, 5.091, 18.369], [4.384, 7.316, 25.132], [1.799, 5.566, 24.045], [8.488, 9.072, 25.569], [2.674, 5.8, 19.964], [0.426, 5.573, 25.516], [7.052, 2.073, 24.048], [6.382, 6.662, 19.679], [9.65, 4.194, 19.667], [1.904, 3.776, 20.019], [2.926, 2.133, 18.144], [1.556, 5.735, 21.717], [2.368, 4.052, 15.582], [9.745, 7.712, 17.374], [1.174, 5.541, 18.272], [8.488, 2.071, 25.576], [5.675, 5.57, 25.509], [0.428, 2.068, 25.519], [2.916, 3.818, 23.76], [9.973, 4.863, 17.792], [7.053, 2.521, 16.192], [8.485, 1.358, 15.065], [8.873, 1.02, 11.555], [6.121, 2.731, 14.176], [4.28, 5.336, 21.171], [6.716, -0.258, 13.712], [9.453, 2.223, 21.306], [9.727, 7.39, 15.544], [10.166, 1.501, 16.185], [5.158, 5.114, 14.581], [3.909, 0.083, 19.986], [10.354, 3.0, 14.684], [0.888, 7.459, 14.826], [9.961, 5.44, 15.945], [8.134, 5.384, 18.112], [7.828, 8.449, 13.25], [6.842, 3.859, 19.882], [8.014, 3.97, 15.388], [8.862, 8.919, 14.877], [6.161, 7.391, 13.37], [5.862, 3.536, 17.189], [10.183, 9.154, 18.794], [5.441, 8.86, 15.493], [0.558, 4.942, 13.331], [10.461, -0.18, 17.24], [9.229, 7.327, 19.904], [9.446, 3.062, 10.434], [7.563, 2.726, 9.908], [9.653, 9.148, 21.714], [7.602, 1.671, 13.066], [1.625, 1.253, 15.31], [3.6, 3.417, 13.288], [5.943, 5.333, 18.103], [5.252, 6.976, 14.967], [9.336, 4.545, 14.03], [4.174, 0.485, 14.503], [4.306, 2.287, 21.141], [2.832, 9.089, 20.529]]}, "run_times": ["melt and quench of 2 cells with the learned potential PET-MAD, 64 runs (183 atoms): 2,191 to 5,471 s each on 4 vCPUs (AMD EPYC, Intel Xeon).", "r²SCAN relaxation, 128 runs (183 atoms): 156 to 1,100 s each on 16 vCPUs (AMD EPYC, Intel Xeon).", "HSE06 single point, 4 runs (183 atoms): 549 to 808 s each on 16 vCPUs (AMD EPYC)."]}